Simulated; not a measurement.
{"formula": "VO", "space_group": "Pmmn", "property": "sound speeds, the Debye temperature, and rough estimates of the thermal conductivity", "method": {"name": "Christoffel's equation for sound, starting from the crystal as relaxed in r²SCAN", "program": "dft", "run_in": "r²SCAN", "by_quantity": ["Debye temperature, longitudinal speed of sound, transverse speed of sound: r²SCAN, from the elastic constants"], "in_general": "The elastic constants, from strained cells in the ground state's own method, give the speeds and the Debye temperature. Cahill's model gives the conductivity of a glass, and Slack's formula a rough one for the crystal, with no scattering calculated and the anharmonicity guessed from Poisson's ratio. In our test on 51 measured crystals, with r²SCAN's elastic constants, Slack's was typically off by a factor of 2.6, either way. The ground state's own program gives the stresses. Our own scripts fit the elastic constants to them, and apply the published formulas.", "caveats": ["Real VO has many of both its V and its O sites empty. This is the ideal structure, with none empty."]}, "structure": {"origin_choice": 2, "cell": {"a": 3.151, "b": 4.243, "c": 2.908}, "sites": [["V", "2a", 0.25, 0.25, 0.2045], ["O", "2b", 0.25, 0.75, 0.2907]], "relaxed_in": "r²SCAN", "starting_structure": "a calculated one from the Materials Project"}, "values": {"longitudinal_sound_speed_of_a_polycrystal_in_km/s": 7.47, "shear_sound_speed_of_a_polycrystal_in_km/s": 4.16, "Debye_mean_of_the_sound_speeds_in_km/s": 4.42, "highest_sound_speed_in_any_direction_in_km/s": 9.21, "lowest_sound_speed_in_any_direction_in_km/s": 2.95, "acoustic_impedance_of_a_polycrystal_in_MRayl": 42.7, "Debye_temperature_from_the_elastic_constants_in_K": 616, "least_lattice_thermal_conductivity_at_300_K_by_Cahill's_model_in_W/(m_K)": 1.46, "lattice_thermal_conductivity_at_300_K_by_Slack's_formula_in_W/(m_K)": 26.2}, "notes_on_the_results": {"notes": ["Sound, from the elastic constants by the DFT code's r²SCAN: in a polycrystal 7.47 km/s lengthwise and 4.16 in shear, from a bulk modulus of 187 GPa, a shear modulus of 98.8 GPa and a density of 5.72 g/cm³. Its acoustic impedance is 42.7 MRayl.", "The three waves' speeds in km/s are 8.36, 6.04 and 3.06 along a; 8.70, 3.06 and 2.95 along b; 7.13, 6.04 and 2.95 along c. Over all directions they range from 2.95 to 9.21.", "Debye temperature: 616 K, from a mean speed of 4.42 km/s, which is over the single crystal's directions and weights the slowest waves most.", "Cahill's model gives 1.46 W/(m K) at 300 K for the conductivity that its lattice would have as a glass, which is roughly the least that it could have.", "Slack's formula gives 26 W/(m K) at 300 K, for 4 atoms in the primitive cell and a Grüneisen parameter of 1.63, which is only guessed from Poisson's ratio, 0.28. No scattering of phonons was calculated."]}, "run_times": {"this_calculation": ["r²SCAN relaxation in a fixed cell for the elastic constants, 7 runs (8 atoms, 240 k-points, spin-polarised): from 6 s (1 step) to 63 s (4 steps) on 16 vCPUs, summing to 2.4 min."]}}